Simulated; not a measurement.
{"material": "amorphous SiO₂/largely crystalline HfO₂ with an oxide layer of Ce, at 10.9×10¹⁴ cations/cm²", "family": "thinner and thicker dipole layers between amorphous silica and largely crystalline hafnia", "design": {"dopant": "Ce", "codopant": null, "share": 50, "cations": 12}, "added_cations_1e14_per_cm2": {"Ce": 10.88}, "method": "Learned potentials made this structure. NEP89 quenched the two films, and PET-MAD relaxed them, and then, with every mass set to 25 u, melted the middle of the stack at 5000 K, held it at 3200 K for 4.5 ps, cooled it to 1400 K in 9 ps and then to 100 K, and relaxed it. r²SCAN at 500 eV (PAW, Γ point, dipole correction) then relaxed it for up to 12 steps, towards 0.12 eV/Å. Atoms tagged 0 stayed where the potentials put them, and those tagged 2 moved as one body. The undoped stacks' and crystalline oxides' values were calculated beforehand in the DFT code, with the same PAW files. A threshold shift is the vacuum step of a blank, which is the same stack with a layer of HfO₂, less this stack's. The blank's layer has as many cations as this one. What HSE06 adds to the blank is taken from a blank with eight. No cell was tested for whether bonds still join the silica to the hafnia.", "check_against_measurements": "At this dose the method failed its check. With La, Al and Y, mean shifts from the blank were 0.37 V off, where predicting no shift gives 0.29, though the three came out in the measured order. From the stack with no layer, which wasn't the check's zero, they were 0.20 V off. The measured values were interpolated or scaled from other doses, and the other elements and quantities are unchecked at this one. No measured shift was compared for Ce.", "limits": "There is no silicon channel, gate metal or fixed charge, and the layer was put at the interface by hand. The potentials have no explicit long-range electrostatics. PET-MAD's energies favour large dipoles more than r²SCAN's do, so it probably exaggerates differences between layers. The slab's free faces can set its gap. The melt's height is fixed by an assumed volume for each oxide, which the added thickness mostly repeats.", "note": "This is one small glass. Its step scatters from glass to glass by 0.6 to 1.2 V, depending on the layer, so only the mean of many is a prediction. A state's shares are as the DFT code divides it among the atoms, and another division would give other shares.", "zero_of_the_shifts": "The blank only adds HfO₂ to HfO₂, which should shift nothing, yet its vacuum step lies 0.41 ± 0.05 V from that of the stack with no layer, for an unknown cause. So the zero of these shifts is unsure by about that much, and those from the blank were mostly more negative than the measured ones.", "threshold_shift_of_all_cells_V": {"mean": -0.742, "standard_error": 0.063, "cells": 125, "mean_from_the_stack_with_no_layer": -0.341}, "r2SCAN": {"vacuum_step_hafnia_less_silica_eV": -1.586, "slab_gap_eV": 1.792, "highest_filled_state_shares": {"O": 0.92, "Si": 0.03, "Hf": 0.0, "Ce": 0.05}, "lowest_empty_state_shares": {"O": 0.03, "Si": 0.0, "Hf": 0.0, "Ce": 0.97}, "threshold_shift_V": -0.087, "largest_force_left_eV_per_angstrom": 0.071, "dopants": {"Ce": {"effective_coordination_number": 4.7, "oxygen_bond_angstrom": 2.214, "share_of_its_oxygens_on_Si": 0.32, "share_of_its_oxygens_on_Hf": 0.46}}, "Si_O_Si_bridges": 41, "oxygens_on_one_Si": 14, "O_O_bonds": 0}, "structure_from_the_learned_potentials": {"cell_angstrom": [10.5, 10.5, 31.0], "elements": "O O O O O Si Si O Si Si Si Si O O O O O O Si O O O Si O Si Si O Si Si O O O O O O Si O O O O Si O O O O Si Si Si O O O Si Si Si O O O O O O O Si O O O Si O O Si Si O O Hf O O O Hf Hf O O O O Hf O O Hf O O Hf O Hf O O O Hf O O O O O Hf Hf O O O O O O O Hf O O O O O O O Hf Hf Hf Hf O O O O O Hf O O Hf Hf O O Hf Hf O O Hf Hf O Hf Hf O O Ce O Ce O O Ce Ce O Ce O O O Ce O O O O Ce Ce Ce O O O O O O O O O O Ce O Ce O O Ce", "tags": "000111011101001011000011101100111010001100010100101011000010011110001111122112112121112111222211122221122222211211121122211122222212112112111221111111111111111111111111111111111111", "positions_angstrom": [[0.65, 7.372, 8.662], [7.923, 1.244, 8.89], [8.606, 9.774, 5.877], [2.526, 3.06, 9.777], [3.288, 0.94, 11.064], [7.501, 7.138, 10.063], [7.054, 9.508, 6.32], [4.624, 4.507, 10.722], [8.096, 2.813, 9.202], [6.244, 4.402, 10.988], [3.577, 5.791, 7.252], [2.069, 5.186, 12.779], [9.646, 9.429, 8.185], [1.666, 3.479, 5.325], [6.88, 8.407, 10.835], [0.365, 2.667, 7.424], [8.639, 0.49, 14.285], [9.408, 3.048, 12.631], [6.63, 6.561, 7.055], [2.725, 1.775, 6.947], [2.504, 6.864, 6.653], [7.392, 6.573, 8.5], [7.779, 1.501, 15.178], [8.819, 0.67, 11.535], [3.956, 5.883, 14.724], [6.426, 0.661, 8.628], [5.517, 0.366, 9.921], [8.177, 3.856, 13.314], [10.016, 9.482, 6.617], [9.395, 3.806, 5.553], [9.396, 2.939, 10.112], [9.088, 7.463, 10.092], [9.989, 6.964, 15.284], [0.58, 0.2, 6.434], [7.892, 3.104, 14.723], [1.262, 1.297, 7.437], [8.175, 3.65, 7.866], [7.003, 2.709, 5.626], [6.732, 3.315, 9.914], [0.638, 5.937, 13.065], [0.353, 3.848, 6.277], [1.536, 0.612, 8.865], [5.041, 6.431, 7.344], [3.049, 2.078, 18.217], [3.737, 4.37, 6.507], [9.721, 1.998, 11.415], [5.783, 1.675, 5.936], [3.136, 2.977, 5.942], [6.755, 3.776, 12.437], [4.432, 2.27, 5.208], [2.437, 8.727, 15.429], [7.929, 3.869, 6.279], [3.104, 4.56, 10.051], [2.037, 1.544, 10.222], [6.676, 9.743, 7.893], [6.801, 7.912, 6.15], [5.627, 1.62, 7.57], [6.175, 0.134, 5.494], [8.328, 1.646, 16.719], [0.434, 5.36, 6.894], [0.163, 8.031, 6.2], [10.153, 8.423, 9.364], [0.5, 9.151, 10.51], [3.756, 8.935, 11.075], [2.201, 5.378, 11.148], [0.928, 6.899, 7.106], [2.892, 5.455, 8.684], [7.207, 5.324, 6.168], [4.557, 10.358, 11.146], [9.747, 6.562, 13.714], [5.427, 10.438, 12.529], [4.6, 3.506, 20.8], [6.685, 2.521, 20.408], [1.438, 0.048, 23.779], [10.182, 8.153, 25.789], [6.704, 6.513, 22.085], [6.722, 7.782, 20.229], [3.185, 1.464, 24.262], [8.588, 3.763, 19.954], [6.632, 1.208, 22.108], [6.687, 0.094, 25.733], [9.995, 7.758, 18.067], [10.183, 6.713, 24.265], [8.422, 9.092, 19.894], [1.343, 1.092, 20.226], [8.473, 5.139, 21.604], [4.934, 7.827, 23.975], [3.238, 1.203, 22.053], [10.251, 2.472, 20.529], [10.122, 9.15, 21.797], [4.935, 9.3, 25.364], [8.446, 5.299, 23.779], [3.184, 0.095, 25.735], [8.431, 7.825, 23.977], [3.125, 2.24, 20.211], [1.651, 3.602, 20.52], [3.177, 7.4, 18.023], [6.681, 8.153, 25.792], [4.934, 2.578, 23.972], [6.686, 5.343, 25.734], [4.935, 4.05, 25.362], [1.274, 5.208, 21.67], [5.148, 6.285, 20.014], [10.187, 5.344, 25.739], [3.185, 5.345, 25.737], [3.185, 8.155, 25.79], [8.446, 0.047, 23.779], [1.437, 5.297, 23.78], [10.187, 0.093, 25.737], [1.387, 10.226, 21.657], [10.128, 3.968, 21.955], [8.435, 2.576, 23.977], [3.186, 6.092, 22.03], [10.15, 1.188, 22.148], [4.984, 8.929, 20.056], [1.434, 7.826, 23.978], [10.181, 2.172, 18.488], [2.291, 3.628, 16.934], [3.183, 6.715, 24.264], [6.682, 6.714, 24.265], [1.435, 9.3, 25.364], [7.697, 5.414, 16.921], [3.592, 4.621, 18.3], [8.391, 1.217, 20.192], [4.939, 0.051, 23.779], [10.187, 2.903, 25.786], [8.435, 9.299, 25.364], [6.683, 2.904, 25.788], [1.438, 2.576, 23.975], [1.437, 4.049, 25.364], [8.402, 10.307, 21.663], [3.187, 2.904, 25.788], [3.152, 9.166, 21.847], [5.09, 5.18, 21.698], [6.684, 1.466, 24.263], [10.152, 6.505, 22.101], [4.774, 10.04, 16.861], [8.438, 4.049, 25.363], [4.954, 10.301, 21.608], [5.051, 1.112, 19.968], [10.113, 7.743, 20.202], [10.186, 1.462, 24.262], [4.936, 5.3, 23.778], [6.42, 2.952, 18.438], [7.821, 9.536, 12.595], [3.097, 6.374, 13.382], [1.86, 8.266, 11.825], [0.808, 1.676, 11.274], [8.419, 6.504, 20.121], [8.015, 7.498, 16.562], [1.304, 7.651, 16.727], [9.33, 7.892, 12.914], [1.304, 0.355, 14.937], [2.839, 5.41, 15.847], [4.898, 4.671, 14.218], [1.195, 6.383, 20.071], [4.956, 5.89, 17.67], [1.365, 9.65, 13.098], [6.715, 9.175, 21.825], [7.984, 9.517, 17.012], [4.132, 2.944, 16.045], [5.135, 1.5, 17.441], [3.132, 7.727, 20.103], [4.868, 9.438, 14.886], [6.826, 8.737, 14.416], [7.008, 5.808, 10.884], [2.476, 3.729, 13.254], [6.487, 7.48, 18.158], [1.305, 8.98, 19.923], [3.46, 0.732, 14.411], [0.439, 9.904, 16.7], [1.402, 2.209, 15.749], [0.448, 4.496, 17.256], [4.865, 6.998, 15.478], [4.385, 2.617, 13.961], [6.15, 1.224, 15.187], [8.982, 3.777, 17.547], [6.811, 3.982, 21.815], [8.614, 5.382, 13.614], [9.403, 0.049, 18.062]]}, "structure_after_r2SCAN": {"cell_angstrom": [10.5, 10.5, 31.0], "elements": "O O O O O Si Si O Si Si Si Si O O O O O O Si O O O Si O Si Si O Si Si O O O O O O Si O O O O Si O O O O Si Si Si O O O Si Si Si O O O O O O O Si O O O Si O O Si Si O O Hf O O O Hf Hf O O O O Hf O O Hf O O Hf O Hf O O O Hf O O O O O Hf Hf O O O O O O O Hf O O O O O O O Hf Hf Hf Hf O O O O O Hf O O Hf Hf O O Hf Hf O O Hf Hf O Hf Hf O O Ce O Ce O O Ce Ce O Ce O O O Ce O O O O Ce Ce Ce O O O O O O O O O O Ce O Ce O O Ce", "tags": "000111011101001011000011101100111010001100010100101011000010011110001111122112112121112111222211122221122222211211121122211122222212112112111221111111111111111111111111111111111111", "positions_angstrom": [[0.65, 7.372, 8.662], [7.923, 1.244, 8.89], [8.606, 9.774, 5.877], [2.486, 3.06, 9.753], [3.255, 0.961, 11.046], [7.48, 7.124, 10.057], [7.054, 9.508, 6.32], [4.555, 4.497, 10.746], [8.056, 2.822, 9.2], [6.184, 4.398, 10.964], [3.577, 5.791, 7.252], [1.923, 5.199, 12.707], [9.646, 9.429, 8.185], [1.666, 3.479, 5.325], [6.842, 8.401, 10.799], [0.365, 2.667, 7.424], [8.436, 0.506, 14.267], [9.345, 3.052, 12.659], [6.63, 6.561, 7.055], [2.725, 1.775, 6.947], [2.504, 6.864, 6.653], [7.392, 6.573, 8.5], [7.568, 1.516, 15.15], [8.784, 0.7, 11.534], [3.768, 5.926, 14.656], [6.426, 0.661, 8.628], [5.502, 0.364, 9.914], [8.082, 3.847, 13.297], [10.016, 9.482, 6.617], [9.395, 3.806, 5.553], [9.332, 2.995, 10.139], [9.071, 7.446, 10.094], [9.855, 6.963, 15.235], [0.58, 0.2, 6.434], [7.754, 3.116, 14.708], [1.262, 1.297, 7.437], [8.175, 3.65, 7.866], [7.003, 2.709, 5.626], [6.669, 3.316, 9.881], [0.488, 5.918, 13.002], [0.353, 3.848, 6.277], [1.536, 0.612, 8.865], [5.041, 6.431, 7.344], [2.736, 2.114, 18.1], [3.737, 4.37, 6.507], [9.672, 2.029, 11.415], [5.783, 1.675, 5.936], [3.136, 2.977, 5.942], [6.674, 3.752, 12.412], [4.432, 2.27, 5.208], [2.234, 8.782, 15.282], [7.929, 3.869, 6.279], [3.052, 4.554, 10.037], [1.995, 1.555, 10.21], [6.676, 9.743, 7.893], [6.801, 7.912, 6.15], [5.627, 1.62, 7.57], [6.175, 0.134, 5.494], [8.053, 1.654, 16.705], [0.434, 5.36, 6.894], [0.163, 8.031, 6.2], [10.125, 8.407, 9.35], [0.444, 9.168, 10.493], [3.732, 8.952, 11.115], [2.096, 5.372, 11.088], [0.928, 6.899, 7.106], [2.892, 5.455, 8.684], [7.207, 5.324, 6.168], [4.518, 10.383, 11.126], [9.618, 6.556, 13.669], [5.378, 10.489, 12.51], [4.282, 3.547, 20.69], [6.373, 2.566, 20.312], [1.11, 0.081, 23.666], [9.855, 8.186, 25.676], [6.382, 6.552, 21.972], [6.411, 7.831, 20.131], [2.858, 1.498, 24.15], [8.291, 3.812, 19.851], [6.308, 1.251, 21.99], [6.359, 0.128, 25.621], [9.71, 7.817, 17.957], [9.856, 6.746, 24.153], [8.124, 9.136, 19.792], [1.022, 1.126, 20.114], [8.157, 5.185, 21.496], [4.606, 7.861, 23.863], [2.922, 1.243, 21.932], [9.949, 2.523, 20.448], [9.807, 9.187, 21.698], [4.607, 9.334, 25.251], [8.118, 5.332, 23.667], [2.857, 0.128, 25.623], [8.104, 7.858, 23.865], [2.81, 2.28, 20.094], [1.351, 3.636, 20.446], [2.923, 7.417, 17.907], [6.353, 8.187, 25.679], [4.607, 2.612, 23.859], [6.358, 5.377, 25.622], [4.607, 4.083, 25.25], [0.96, 5.252, 21.563], [4.838, 6.332, 19.906], [9.86, 5.377, 25.626], [2.857, 5.379, 25.624], [2.858, 8.188, 25.677], [8.118, 0.081, 23.667], [1.109, 5.331, 23.667], [9.859, 0.126, 25.624], [1.069, 10.263, 21.548], [9.812, 4.016, 21.857], [8.108, 2.609, 23.864], [2.868, 6.135, 21.911], [9.83, 1.226, 22.039], [4.677, 8.975, 19.956], [1.106, 7.859, 23.866], [9.914, 2.215, 18.398], [2.017, 3.687, 16.828], [2.856, 6.748, 24.152], [6.355, 6.748, 24.153], [1.108, 9.333, 25.252], [7.44, 5.458, 16.832], [3.296, 4.659, 18.202], [8.087, 1.266, 20.076], [4.612, 0.085, 23.666], [9.859, 2.936, 25.674], [8.108, 9.332, 25.252], [6.356, 2.938, 25.676], [1.11, 2.609, 23.863], [1.11, 4.082, 25.252], [8.087, 10.35, 21.55], [2.86, 2.937, 25.676], [2.835, 9.208, 21.733], [4.77, 5.219, 21.589], [6.356, 1.499, 24.151], [9.834, 6.548, 21.986], [4.555, 10.074, 16.764], [8.111, 4.083, 25.251], [4.639, 10.344, 21.496], [4.741, 1.158, 19.843], [9.804, 7.776, 20.113], [9.859, 1.496, 24.15], [4.608, 5.334, 23.665], [6.128, 3.014, 18.338], [7.723, 9.561, 12.561], [2.943, 6.402, 13.298], [1.796, 8.306, 11.795], [0.764, 1.715, 11.258], [8.106, 6.548, 20.009], [7.809, 7.543, 16.484], [1.092, 7.715, 16.648], [9.198, 7.892, 12.889], [1.158, 0.386, 14.84], [2.623, 5.44, 15.736], [4.771, 4.746, 14.201], [0.883, 6.422, 19.961], [4.714, 5.91, 17.586], [1.251, 9.76, 12.971], [6.404, 9.219, 21.723], [7.768, 9.568, 16.941], [3.907, 2.995, 15.965], [4.854, 1.534, 17.365], [2.822, 7.764, 20.012], [4.703, 9.45, 14.784], [6.663, 8.734, 14.395], [6.957, 5.799, 10.871], [2.358, 3.755, 13.198], [6.207, 7.512, 18.049], [0.981, 9.022, 19.804], [3.311, 0.781, 14.343], [0.264, 9.927, 16.622], [1.159, 2.268, 15.635], [0.197, 4.537, 17.167], [4.623, 7.078, 15.405], [4.264, 2.677, 13.902], [5.943, 1.271, 15.112], [8.697, 3.805, 17.469], [6.496, 4.029, 21.697], [8.48, 5.383, 13.591], [9.207, 0.078, 17.988]]}, "run_times": ["melt and quench of 2 cells with the learned potential PET-MAD, 64 runs (180 atoms): 2,544 to 5,465 s each on 4 vCPUs (AMD EPYC, Intel Xeon).", "r²SCAN relaxation, 127 runs (180 atoms): 558 to 12,392 s each on 16 vCPUs (AMD EPYC, Intel Xeon).", "HSE06 single point, 4 runs (180 atoms): 775 to 987 s each on 16 vCPUs (AMD EPYC, Intel Xeon)."]}